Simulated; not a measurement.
{"formula": "AgCu2SbSe4", "space_group": "I-42m", "property": "Mössbauer parameters", "of": {"nucleus": "121Sb"}, "method": {"name": "r²SCAN", "program": "dft", "known_error": "In our tests its isomer shifts missed 16 measured ones by 0.5 mm/s on average, and its quadrupole couplings missed 83 measured ones of various elements, three of them Sb's, by 10% in the median."}, "notes": ["The parameters are for atoms at rest. Velocities are for the γ ray of 37.13 keV. The coupling is eQVzz, for the ground level's tabulated quadrupole moment Q of −543 mb (Stone, IAEA, INDC(NDS)-0833, 2021).", "The isomer shift is against InSb, from the density at the nucleus by a straight line that is fitted to the measured shifts of 16 sites. In our tests that line put InSb itself at +0.47 mm/s, and not at zero. How well it ranks similar crystals hasn't been tested.", "Spin–orbit coupling is left out, which can move the gradients at and beside Sb. In our tests it moved some heavy elements' by next to nothing, and Bi's in Bi₂Se₃ by over half.", "The remaining notes are on the crystal's structure and ground state.", "r²SCAN puts Cu's and Ag's filled d levels too high, so such a compound's gap is typically 0.6 to 1.1 eV too narrow, and can close."], "values": {"sites": {"Sb": {"isomer_shift_mm_per_s": -1.37, "quadrupole_coupling_mm_per_s": -0.07, "Vzz_1e21_V_per_m2": 0.165, "asymmetry": 0, "Vzz_axis": "along c"}}}, "structure": {"cell": {"a": 5.849, "c": 11.297}, "sites": [["Ag", "2a", 0, 0, 0], ["Cu", "4d", 0, 0.5, 0.25], ["Sb", "2b", 0, 0, 0.5], ["Se", "8i", 0.245, 0.245, 0.3594]], "relaxed_in": "r²SCAN", "starting_structure": "a calculated one from the Alexandria database"}, "ground_state": {"method": "r²SCAN", "program": "dft", "energy_above_hull_meV_per_atom": 15, "magnetic_order": "none"}, "notes_on_the_results": {"notes": ["By Löwdin's projections, Sb's valence shell holds 1.60 s and 2.59 p electrons, of which the p orbital along the axis of Vzz holds 0.85 electrons, and the two across it 0.87 each on average. These counts move charge from anions to cations, so they compare only between sites with like neighbours, and to about 0.03 electron. In our tests an imbalance of under 0.2 electron followed the gradient poorly. In a few test crystals an s electron was worth about −19 mm/s of shift, and a p electron +1."]}, "run_times": {"this_property": ["r²SCAN single point with electric field gradients (8 atoms, 2,025 k-points): 24 s on 16 vCPUs (AMD EPYC).", "r²SCAN single point with electric field gradients (8 atoms, 972 k-points): 26 s on 4 vCPUs (AMD EPYC).", "r²SCAN single point (8 atoms, 432 k-points): 73 s on 4 vCPUs (Intel Xeon).", "Together these used 13 vCPU-minutes."]}}